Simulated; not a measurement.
{"formula": "Sn7GeO16", "space_group": "Immm", "property": "point defect", "of": {"defect": "N on O's site", "site": ["O", "8l", 0, 0.1872, 0.3849]}, "method": {"name": "r²SCAN supercell at one k-point, searched from several starting structures in PBEsol, corrected for its size, and set against HSE06's band edges", "program": "VASP 6.6.1, with our DFT code for the band edges and the permittivity, and pydefect 0.10.1 for the correction", "known_error": "Twenty-four acceptors' levels were 0.26 eV from measured ones on average, and mostly too deep; formation energies were 0.5 eV off for Schottky and Frenkel pairs, nearly all in halides, and a like calculation of neutral oxygen vacancies was 0.8 eV off."}, "notes": ["Charges from +1 to −1 were calculated, in a supercell of 120 atoms whose images lie 12.3 Å apart. There, at one mean-value k-point, away from Γ, VASP relaxed eight defect structures with PBEsol, and then, with r²SCAN, the best at each charge that the defect held. A relaxation stops, often at its first step in the second functional, once it is predicted to gain under 4 meV more in the first or 8 meV in the second, and that gain is counted. One that runs out of steps may have up to 50 meV left. The size correction (after Kumagai and Oba) uses a static permittivity of 9.9 to 13.1 by axis. Of three sites it is on the one that is lowest at a charge of −1, by 0.05 and 0.23 eV in PBEsol. Its other charges were started only there, and on another site its levels may differ. Of the five sites that O has, only three were calculated.", "N₂ and O₂ are taken as no richer than at 1000 K and 1 bar, and all else is at 0 K.", "The remaining notes are on the crystal's structure and ground state.", "The gap of an oxide of Zn, Cd, In or tetravalent Sn in r²SCAN is often half the real one."], "caution": "Some of these results are doubtful; see the notes after them.", "values": {"host_band_gap_eV": 2.84, "stable_charges": [0, -1], "further_charges_may_be_stable": true, "transition_levels": [{"charges": "0/-1", "above_valence_band_eV": 2.54, "below_conduction_band_eV": 0.29}], "formation_energy_with_fermi_level_at_valence_band_top_eV": {"0": 2.64, "-1": 5.18}, "formation_energy_with_fermi_level_in_mid_gap_eV": 2.64, "growth_for_these_energies": {"favours_the_defect": "most", "chemical_potentials_from_elements_at_0_K_eV": {"N": -1.03, "O": -2.73}, "in_equilibrium_with": ["the phases into which the crystal would decompose, in its place", "elemental Ge", "N₂ gas at 1000 K and 1 bar", "solid SnO₂ from the Materials Project"]}, "unpaired_electrons": {"0": 1, "-1": 0}, "capture_of_a_carrier": {"charge_before": -1, "captures": "hole", "zero_phonon_line_eV": 2.54, "relaxation_energy_eV": 1.02, "mean_phonon_energy_meV": 57, "huang_rhys_factor": 18.0, "classical_barrier_to_nonradiative_capture_eV": 0.57, "emission_peak_if_radiative_eV": 1.52, "emission_width_at_300_K_eV": 0.63}}, "structure": {"cell": {"a": 6.671, "b": 6.682, "c": 12.634}, "sites": [["Sn", "2a", 0, 0, 0], ["Sn", "4i", 0, 0, 0.2544], ["Sn", "4j", 0.5, 0, 0.1233], ["Sn", "4j", 0.5, 0, 0.3765], ["Ge", "2c", 0.5, 0.5, 0], ["O", "4e", 0.3035, 0, 0], ["O", "4f", 0.2051, 0.5, 0], ["O", "8l", 0, 0.1872, 0.3849], ["O", "8l", 0, 0.1944, 0.1268], ["O", "8m", 0.3064, 0, 0.2491]], "relaxed_in": "r²SCAN", "starting_structure": "an ordered model of a disordered alloy, made by putting other elements into a structure from the Materials Project or the Crystallography Open Database and relaxing it with the learned potential PET-OMat"}, "ground_state": {"method": "r²SCAN", "program": "our DFT code", "energy_above_hull_meV_per_atom": 20, "magnetic_order": "none"}, "notes_on_the_results": {"notes": ["Aligned by the mean electrostatic potential, HSE06's valence-band top lies 0.90 eV below r²SCAN's, and its conduction-band bottom 0.17 eV above r²SCAN's, whose gap is 1.76 eV with the supercell's settings. These values leave out spin–orbit coupling, which hardly changes the ground state's gap. Unless it is said below, a deep level stays put while those edges move, so its depth changes by that edge's shift.", "At a charge of −1, it has 1 Ge at 1.86 Å and 2 Sn at 2.02 Å, where O had 1 Ge at 1.92 Å and 2 Sn at 2.08 Å. At a charge of 0, with one unpaired electron and 79% of the atoms' spin on one N, it has 1 Ge at 1.94 Å and 2 Sn at 2.12 Å, where O had 1 Ge at 1.92 Å and 2 Sn at 2.08 Å. At a charge of +1, it has 1 Ge at 1.95 Å and 2 Sn at 2.14 Å, where O had 1 Ge at 1.92 Å and 2 Sn at 2.08 Å.", "These energies put the crystal 20 meV per atom above its competing phases of other formulas, which is within the functional's error, so it is taken as level with them, which narrows the chemical potentials' range or fixes them.", "At a charge of −1 the defect can capture a hole from the valence-band top, which frees 2.54 eV. The atoms then move, by 2.2 amu^½ Å in mass-weighted distance, and give 1.02 eV to phonons, so the emission peaks at 1.52 eV. Of that relaxation, 0.28 eV is the correction for the cell's size, mostly for the ions' polarisation beyond it. The motion and its forces are only those within the cell. By the forces that set off that motion, the phonons' mean energy is 57 meV, and so the Huang–Rhys factor is 18. That makes the band 0.57 eV wide at half its height in the cold, and 0.63 eV at 300 K. The two states' parabolas cross 0.57 eV up, which is the classical barrier to capture without light. Any error in HSE06's gap passes into these energies. Stiff modes rule the phonons' mean energy, so the Huang–Rhys factor is a lower bound. The hole is taken from its band's edge, though by this method it first traps itself in this crystal, by 0.26 eV, which would lower the zero-phonon line by as much. In our tests in GaN, this method's emission peaks were 0.15 to 0.9 eV too low.", "At a charge of +1, but for the move of the valence-band top to HSE06's, holes are bound hardly more deeply than in the perfect crystal, if at all, and may lie on the host. So that charge isn't counted. Whether a charge more positive than 0 is stable isn't known, since that turns on an energy that this method can't give.", "These numbers aren't settled, and are only for information. With the Fermi level at the valence-band top, the formation energy came out at 2.51 eV at a charge of +1. Counted from the valence-band top, the runs put the level (+1/0) at 0.13 eV.", "Only the nearest neighbours are listed, so longer bonds may be left out. HSE06 often makes so wide a gap too narrow, by a few tenths of an eV or, in the widest, by over 2 eV, so levels may lie further from one edge or both than is given, and one just inside the true gap may be missed. The edges' error also passes into the formation energies of charged states, and of those with a shallow or localised carrier."]}, "run_times": {"this_property": ["Our DFT code, r²SCAN single point (24 atoms, 32 k-points): 11 s on 4 vCPUs (AMD EPYC).", "Our DFT code, HSE06 single point (24 atoms, 32 k-points): 51 s on 16 vCPUs (AMD EPYC).", "Our DFT code, r²SCAN single point with band energies (24 atoms, 75 k-points, bands at 4 k-points): 14 s on 4 vCPUs (AMD EPYC).", "Our DFT code, r²SCAN DFPT Γ-point phonons, permittivity and Born charges with their ground state (24 atoms, 72 k-points, further k-points of its own for the field's response): 2.2 min on 16 vCPUs (AMD EPYC).", "pydefect, finite-size charge corrections, 9 runs: 2 to 3 s each on 4 vCPUs (AMD EPYC), summing to 22 s.", "Its runs, timed or not, include those on the perfect crystal, and any on an element, but not those behind its hull of competing phases."]}}